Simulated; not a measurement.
{"formula": "Li2MnF6", "space_group": "P-3m1", "property": "magnetocrystalline anisotropy and orbital moments", "method": {"name": "r²SCAN with spin–orbit coupling, in the projected form, by second variation", "program": "dft", "known_error": "On insulators with first-row d³ or high-spin d⁵ ions in our tests, it missed the measured anisotropy by up to 0.35 meV per magnetic atom. On eight of those in the DFT code, second variation missed by up to 0.13 meV, which was half of that crystal's measured value, and gave the wrong sign for one with a tiny anisotropy. r²SCAN has no unique form for spins that can tilt. On 60 random magnets with small cells, in the DFT code but with older PAW data and coarser k-meshes, the spin–orbit part in its multicollinear form, which we trust less, differed from the projected form's by a median of 21%, and had the other sign for 6. In the projected form, second variation came within 10% of self-consistent runs for 56 of the 58 of those that had both."}, "notes": ["These values belong to the calculated collinear order, which may well not be the real one, and another order would have others.", "The anisotropy is for 0 K, and includes the dipolar energy. We haven't tested the orbital moments against measurements.", "An element's sites are numbered as they come in the structure.", "The remaining notes are on the crystal's structure and ground state.", "In our tests on five chlorides and bromides, the gap in r²SCAN with a U was up to 1.5 eV too narrow. We have tested no fluoride, whose gap may be several eV too narrow.", "r²SCAN+U can choose the wrong magnetic order, or give one to a crystal that really has none."], "caution": "Some of these results are doubtful; see the notes after them.", "values": {"anisotropy_constant_MJ_per_m3": 0.078, "anisotropy_energy_meV_per_magnetic_atom": 0.044, "easy_axis": "c", "direction_is_clear_of_the_known_error": false, "spin_magnetisation_T": 0.39, "orbital_moments_μB": {"spins along c": {"Mn1": -0.017, "Mn2": -0.017}, "spins along a": {"Mn1": -0.015, "Mn2": -0.017}}}, "structure": {"cell": {"a": 8.462, "c": 4.376}, "sites": [["Li", "6g", 0.3429, 0, 0], ["Mn", "1a", 0, 0, 0], ["Mn", "2d", "1/3", "2/3", 0.492], ["F", "6i", 0.105, 0.895, 0.2182], ["F", "6i", 0.232, 0.768, 0.7281], ["F", "6i", 0.4354, 0.5646, 0.2517]], "relaxed_in": "r²SCAN+U (U = 1.7 eV on Mn)", "starting_structure": "a calculated one from the Materials Project"}, "ground_state": {"method": "r²SCAN+U", "program": "dft", "energy_above_hull_meV_per_atom": 32, "magnetic_order": "ferromagnetic", "kind_of_order_is_decided_in_this_method": false}, "notes_on_the_results": {"notes": ["Spin–orbit coupling is added to the collinear state by second variation. In r²SCAN the spin moments within atomic spheres are Mn1 2.45, Mn2 2.44, F2 0.03 μB. This calculation leaves out the U, so its moments and gap differ from the ground state's. Without spin–orbit coupling, and on a rough k-mesh, the gap is about 3.3 eV.", "The easy axis comes out as c. Spins at right angles to it, along a, cost 0.044 meV per magnetic atom more, so K = 0.078 MJ/m³. K is less than semilocal functionals usually miss by in an insulator, so which direction is easier isn't settled.", "In meV per magnetic atom, the energy along a less that along c is made of +0.041 from spin–orbit coupling in second variation and +0.003 from the dipolar fields between the atoms (without a sample's shape). Half the change in each element's spin–orbit energy is Li +0.000, Mn +0.039, F +0.002. That splits what two elements cause together equally between them, and would add up to the first part if second order were exact.", "Orbital moments are means over a site's atoms, projected on orthogonalised (Löwdin) atomic orbitals, in second variation, and positive where parallel to the atom's spin.", "The anisotropy field 2|K|/M would be 0.51 T and the hardness 0.81, but no field, magnetic hardness or energy product is given as a value, since K's sign isn't settled.", "The dipolar part is summed over the spin density of the run without spin–orbit coupling. It leaves out each atom's field on itself, taking an atom to be all the points that lie nearest to it. With touching spheres as the atoms, it would be +0.006 meV per magnetic atom, in place of +0.003.", "In its projected form, r²SCAN sees the spin density only along the direction that is being tested, so a tilt of the spins away from that direction has no exchange field.", "The finest k-mesh has 288 points, with a smearing of 0.05 eV. The directions are compared by their free energies at that smearing. The PAW data and the cutoff, of 627 eV, are the defaults of the DFT code.", "The remaining notes are on the crystal's structure and ground state.", "The crystal lies 32 meV per atom above another structure of this formula, one from the Materials Project in space group P4_2/mnm.", "The magnetic order is undecided, since the lowest states are too close to rank with confidence.", "The gap depends on the order: in r²SCAN+U and on the same k-points, another state, with opposed spins and no net moment, has a gap that is 0.21 eV wider."]}, "run_times": {"this_property": ["r²SCAN single point (27 atoms, 36 k-points, spin-polarised): 46 s on 4 vCPUs (Intel Xeon).", "NumPy and SciPy, dipolar sum over the spin density: 68 s on 4 vCPUs (Intel Xeon).", "r²SCAN single point with force-theorem magnetic anisotropy, continued from the converged state (27 atoms, 36 k-points, 288-point k-mesh for the non-self-consistent bands, spin-polarised): 6.0 min on 4 vCPUs (Intel Xeon).", "Together these used 32 vCPU-minutes."]}}